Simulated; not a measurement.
{"formula": "NaInP2S7", "space_group": "C2", "property": "band gap", "method": {"name": "HSE06, without phonons or spin–orbit coupling, but for the values that name the coupling", "program": "dft", "known_error": "In our tests on 150 semiconductors to which it gave 1 to 4 eV, HSE06 missed the measured gap by 0.3 eV on average, and was up to about 1 eV too narrow in ionic ones."}, "notes": ["Coordinates of k are in the reciprocal axes of the conventional cell."], "caution": "The crystal's structure or ground state is in some doubt; see the notes after the results.", "values": {"band_gap_eV": 3.0, "gap_type": "indirect, but nearly direct", "valence_top_at": "Γ", "conduction_bottom_at": "zone-boundary point k = (0, 0, 0.5)", "least_direct_gap_eV": 3.01, "least_direct_gap_at": "Γ", "band_gap_with_spin_orbit_eV": 3.0}, "structure": {"cell": {"a": 8.86, "b": 10.072, "c": 6.517, "beta": 102.92}, "sites": [["Na", "2a", 0, 0, 0], ["In", "2b", 0, 0.6559, 0.5], ["P", "4c", 0.2035, -0.0047, 0.5828], ["S", "2b", 0, 0.1168, 0.5], ["S", "4c", 0.2103, 0.4634, 0.6736], ["S", "4c", 0.155, 0.6182, 0.2156], ["S", "4c", 0.1642, 0.833, 0.7501]], "relaxed_in": "r²SCAN", "starting_structure": "a calculated one from the Open Quantum Materials Database"}, "ground_state": {"method": "r²SCAN", "program": "dft", "energy_above_hull_meV_per_atom": 20, "band_gap_eV": 2.34, "magnetic_order": "none"}, "notes_on_the_results": {"notes": ["Spin–orbit coupling doesn't change the gap in r²SCAN on this structure, and so is taken not to change HSE06's.", "The remaining notes are on the crystal's structure and ground state.", "The crystal's relaxation moved far from the starting structure."]}, "run_times": {"this_property": ["HSE06 single point with band energies (11 atoms, 36 k-points, bands at 4 k-points): 30 s on 16 vCPUs (Intel Xeon).", "r²SCAN+SOC single point with band energies (11 atoms, 36 k-points, with a search for the band edges over many further k-points): 43 s on 16 vCPUs (Intel Xeon).", "Together these used 19 vCPU-minutes.", "Of these, the runs added for a study of the band edges with spin–orbit coupling (methods run: r²SCAN+SOC) used 11 vCPU-minutes.", "A calculation may also rest on runs that weren't added for it."]}}